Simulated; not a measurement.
{"step": "SiHCl3* → SiHCl2* + Cl*", "covered_by": "(Cp)*, 6 in the cell, or 3.6 a nm²", "abbreviations": {"Cp": "cyclopentadienyl, C5H5"}, "face": "tetragonal MoSi₂(112)", "about": "Part of a network of reactions for the thermal atomic layer deposition of MoSi2 on itself. The slab was cut from the crystal at rev-vdW-DF2's lattice (a = 3.215, c = 7.867 Å), and is 8.3 Å thick, with its lowest 57% of atoms held and Si outermost. In rev-vdW-DF2 it had the lowest surface energy of 19 endings of 9 low-index faces that aren't polar, each in its smallest cell, at chemical potentials midway between those of the film's equilibria with its two neighbouring solids. In rev-vdW-DF2's tests of this slab with Cl, CO and an adatom, a finer k-mesh than the energies' moved an energy of adsorption by up to 0.02 eV (1.8%), a wider cell (where the site was the same) by 0.03 eV (2.3%), and more held layers by 0.09 eV (7.4%), where the percentages are of those energies' mean size. Its outer atoms shift off their symmetric places, in patterns that lie within 0.02 eV a cell of one another. The film is taken to be this form of the crystal, though it may grow in another, or be amorphous.", "method": "Plane-wave PAW DFT in our DFT code. rev-vdW-DF2 made the structures and vibrations, from starts that learned potentials proposed, and r²SCAN+rVV10, optB88-vdW and RPBE are single points on those structures. optB88-vdW is close kin to rev-vdW-DF2, so their agreement shows little. RPBE has no dispersion, so it binds large fragments too weakly, to the slab and to each other. A star marks what is adsorbed. Energies are electronic, with no zero-point energy unless they say so. PET-MAD ran with D3 dispersion. The slab is Mo32Si80, with its lowest 64 atoms held, in a cell of 1.65 nm² by 27.5 Å, with a dipole correction. Its k-mesh is 2×2 shifted for structures and 2×2 shifted for energies, which are extrapolated from a Gaussian smearing of 0.2 eV. Each energy had a search for lower electronic states. rev-vdW-DF2's also tested for a magnet, and the other methods have spin only where it found one. In a bond or a structure the slab's atoms are marked (s) and the layer's (l), and z is from the slab's highest atom under the layer alone. Atoms count as bonded within 1.22 times the sum of their covalent radii plus 0.1 Å, and hollows of different stacking aren't told apart. Wavenumbers are with the slab held still, so by the reduced mass the stretch of a bond to one of its atoms is too low, by up to about half where that atom is much the lighter. The layer is held still too, so the stretch of a heavy atom's bond to one of its light atoms can be several times too low. The layer's copies are spectators, and whatever the equation names is added to them. Every structure has that same count, which stay whole on the slab but are arranged anew, and its energy is taken against the layer alone, as its own search arranged it, which needn't be the lowest way. What is added can squeeze the spectators into the rest of a small cell, which can cost more than on a wide face at this coverage. Only a metal atom that is added, bare or in a complex, may bond to spectators, and not if one of its ligands is their like. Any other bond to one counts as another species, and so as another step. Whether such a layer would form, or last at a process's temperature, isn't tested here. Each reactant and product is at its lowest found, in a cell of its own with the whole layer. But SiHCl3* was sought by landing the free molecule, so a lower form may lie behind a barrier. A path may pass through such a form, and the values still count from the given one.", "the_layer_alone_in_rev-vdW-DF2": {"copies_by_their_bonds": {"C to 1 Si": 6}}, "search": "The learned potential PET-MAD began 36 scans and 80 guesses with the bonds half made, tried tops in 208 further arrangements of the spectators, and refined the lowest. DFT tried 2 of its lowest paths, and a lower one may exist. Moves between sites, of the spectators too, are taken to be faster than the step.", "known_errors": ["Against 15 barriers of small molecules on Ru, Rh, Ir and NiAl, derived from measurements (three are those of functionals that match molecular beams, one of them RPBE), the mean absolute error was 0.41 eV (46% of the mean size) in rev-vdW-DF2, 0.50 (55%) in r²SCAN+rVV10, 0.35 (39%) in optB88-vdW and 0.16 (18%) in RPBE. On average rev-vdW-DF2 put the 7 from the gas 0.56 eV (77%) too low, the 5 splittings on the surface 0.29 eV (31%) too low and the 3 recombinations 0.28 eV (22%) too high. In rev-vdW-DF2, 29 differences between them of over 0.2 eV (0.87 on average) were 58% off, and 86% had the right sign. So rev-vdW-DF2 missed our pass mark (0.2 eV and 25%, with differences under 50% off and 85% right in sign). RPBE met it. Trends between faces are barely tested. No measured case had a halogen, a precursor or a large ligand, or was on Mo or a silicide.", "That check is of clean faces. Among spectators only two values were checked, water's binding among O on Ru and CO's barrier to burning among O on Rh (with 0.44 of a layer, against the measured 0.5), and the mean absolute error was 0.18 eV (20% of the mean size) in rev-vdW-DF2, 0.33 (37%) in r²SCAN+rVV10, 0.18 (21%) in optB88-vdW and 0.27 (30%) in RPBE. These are too few for a pass.", "A lower arrangement may exist. A fragment that is no step's reactant has seldom had such a start.", "Of 161 random states and tops on covered faces, a search twice as long from another seed found one lower by over 0.1 eV for 29 (18%), by 1.12 eV at most, and only a higher one for 25. It found one for 1 of the 2 that had none.", "In 14 random cases with no spin in the narrower cells, VASP's r²SCAN+rVV10 gave the saddles' heights over their two ends within 0.008 eV of this program's on average (1.0% of their mean size), and 0.04 eV at worst."], "outcome": "The top is a saddle that was converged on DFT's forces, with a negative curvature along its mode. DFT relaxations from its two sides gave the structures before and after it. Those could stop at 0.05 eV/Å, so either may be a shelf and no true minimum. It's the highest point of a path of several stages, not all of which DFT followed. ", "top_above_the_reactants_eV": {"covered": {"rev-vdW-DF2": 1.81, "r²SCAN+rVV10": 1.88, "optB88-vdW": 1.77, "RPBE": 3.04, "range": "1.27 eV, 60% of their mean size (0.11 eV without RPBE)"}, "clean": {"rev-vdW-DF2": 0.56, "r²SCAN+rVV10": 0.69, "optB88-vdW": 0.65, "RPBE": 0.81}}, "top_above_the_free_molecule_eV": {"covered": {"rev-vdW-DF2": 1.47, "r²SCAN+rVV10": 1.52, "optB88-vdW": 1.28, "RPBE": 3.32, "range": "2.04 eV, 108% of their mean size (0.24 eV without RPBE)", "signs": "agree"}, "clean": {"rev-vdW-DF2": 0.17, "r²SCAN+rVV10": 0.28, "optB88-vdW": 0.15, "RPBE": 1.04}}, "top_above_the_products_eV": {"covered": {"rev-vdW-DF2": 1.74, "r²SCAN+rVV10": 1.8, "optB88-vdW": 1.77, "RPBE": 2.01, "range": "0.27 eV, 15% of their mean size (0.06 eV without RPBE)"}, "clean": {"rev-vdW-DF2": 1.86, "r²SCAN+rVV10": 2.09, "optB88-vdW": 1.94, "RPBE": 2.06}}, "reaction_energy_eV": {"covered": {"rev-vdW-DF2": 0.07, "r²SCAN+rVV10": 0.08, "optB88-vdW": 0.0, "RPBE": 1.04, "range": "1.04 eV, 350% of their mean size (0.08 eV without RPBE)", "signs": "too near zero to tell"}, "clean": {"rev-vdW-DF2": -1.3, "r²SCAN+rVV10": -1.4, "optB88-vdW": -1.29, "RPBE": -1.25}}, "rise_of_the_top_from_the_clean_face_eV": {"rev-vdW-DF2": 1.3, "r²SCAN+rVV10": 1.23, "optB88-vdW": 1.14, "RPBE": 2.28, "range": "1.14 eV, 77% of their mean size (0.16 eV without RPBE)", "signs": "agree"}, "rates": {"about": "By transition-state theory, at kT/h over the highest in free energy of the top and the two sides, with no tunnelling, diffusion or count of equivalent paths. Where two fragments meet, a constant is per site, and is to be multiplied by both coverages. The adsorbate's atoms vibrate harmonically on a rigid slab, with imaginary modes and those under 50 cm⁻¹ raised to that, which understates the entropy of what is loosely bound. They leave out the layer's own vibrations and the entropy of its arrangements.", "°C": [200, 300, 400], "forward": {"rev-vdW-DF2_zero_point_change_to_the_top_eV": -0.01, "rev-vdW-DF2_prefactor_over_the_top_at_300_°C_per_s": "4.8e+11", "log10_rate_constant_per_s": {"rev-vdW-DF2": [-7.5, -4.1, -1.8], "r²SCAN+rVV10": [-8.2, -4.7, -2.3], "optB88-vdW": [-7.1, -3.8, -1.5], "RPBE": [-20.6, -15.0, -11.0], "range": [13.5, 11.2, 9.5], "range_without_RPBE": [1.1, 0.9, 0.8]}}, "backward": {"rev-vdW-DF2_zero_point_change_to_the_top_eV": 0.0, "rev-vdW-DF2_prefactor_over_the_top_at_300_°C_per_s": "7.5e+12", "log10_rate_constant_per_s": {"rev-vdW-DF2": [-5.8, -2.5, -0.2], "r²SCAN+rVV10": [-6.4, -3.0, -0.6], "optB88-vdW": [-6.0, -2.7, -0.4], "RPBE": [-8.5, -4.8, -2.2], "range": [2.7, 2.3, 2.0], "range_without_RPBE": [0.6, 0.5, 0.4]}}, "from_the_gas": {"about": "Of an ideal gas that is trapped at every collision, and then either leaves or takes this step, on 15 sites a nm². It assumes a free way to where the path begins, which may be a ready hole in the layer, so the real chance may be orders of magnitude lower.", "collisions_per_site_and_s_at_10_Pa": [6900.0, 6300.0, 5800.0], "log10_chance_per_collision_if_the_way_in_is_free": {"rev-vdW-DF2": [-20.5, -17.6, -15.5], "r²SCAN+rVV10": [-21.0, -18.0, -15.8], "optB88-vdW": [-18.5, -15.9, -14.1], "RPBE": [-40.2, -33.8, -29.3], "range": [21.7, 17.9, 15.2], "range_without_RPBE": [2.5, 2.1, 1.7]}}}, "in_rev-vdW-DF2": {"apart": {"SiHCl3*": "it lies clear of the slab", "Cl*": "Cl to 1 Si", "SiHCl2*": "Si to 1 Si"}, "along_the_path": {"before": {"eV_against_the_top_on_the_structures_mesh": -1.18, "parting_Si2–Cl4_Å": 2.04, "bonded": "it lies clear of the slab"}, "top": {"eV_against_the_top_on_the_structures_mesh": 0.0, "parting_Si2–Cl4_Å": 2.11, "bonded": "Si to 1 Si"}, "after": {"eV_against_the_top_on_the_structures_mesh": -0.53, "parting_Si2–Cl4_Å": 2.89, "bonded": "Si to 1 Si; Cl to 1 Si"}}, "at_the_top": {"bonds_to_the_slab_Å": {"Si2–Si(s)": [2.77]}, "own_bonds_Å": {"Cl1–Si2": 2.14, "Si2–H3": 1.49, "Si2–Cl4": 2.11, "Si2–Cl5": 2.1}, "bader_charge_e": -0.35, "bader_charges_e": {"Cl1": -0.72, "Si2": 2.47, "H3": -0.63, "Cl4": -0.73, "Cl5": -0.73}, "work_function_eV": {"the_layer_alone": 4.54, "with_it": 4.73}, "wavenumbers_cm-1": "125i 47 66 80 104 113 133 141 161 350 486 495 821 893 2155", "to_the_nearest_spectators_Å": ["Cl4–H(l) 2.46", "Cl4–H(l) 2.49", "Cl1–H(l) 2.69"], "structure_Å": "Cl1 0.00 0.00 2.71; Si2 1.64 -1.37 2.72; H3 1.62 -1.54 4.20; Cl4 3.64 -0.72 2.59; Cl5 1.50 -3.41 2.24; Si(s) 1.41 -0.98 -0.01; H(l) 5.06 -2.69 3.04; H(l) 4.81 1.38 1.93; H(l) -1.12 -2.45 2.84"}}, "notes": ["Some of the clean face's values are from a cell of another width.", "In RPBE the reactant lies above the free molecule at this structure, so barriers and rates from that state mean little there."], "doubts": ["Some of these results are doubtful; see the notes after them."], "notes_on_the_results": {"doubts": ["In rev-vdW-DF2 1 of 5 starts of SiHCl2* on the clean face didn't stay as they were. The lowest of those became SiHCl* + Cl*, 0.03 eV below the given state, which may be short-lived."]}, "run_times": ["a search for a fragment's layers with the learned potential PET-MAD (212 atoms): 7,600 s on 16 vCPUs (AMD EPYC).", "anneals by molecular dynamics, and relaxations with a learned potential, and not DFT (172 atoms): 122 s on one shared H100.", "relaxations with a learned potential, and not DFT (172 atoms): 3 s on one shared H100.", "rev-vdW-DF2 relaxation of a slab in our DFT code, 5 runs (172 atoms): 415 to 770 s each on 16 vCPUs (AMD EPYC, Intel Xeon).", "rev-vdW-DF2 single point on a slab in our DFT code, with a search for lower electronic states, 3 runs (172 to 177 atoms): 104 to 552 s each on 16 vCPUs (AMD EPYC, Intel Xeon).", "a search for a fragment's poses with the learned potential PET-MAD (117 atoms): 545 s on 16 vCPUs (Intel Xeon).", "a search for a step's saddles with the learned potential PET-MAD, 2 runs (117 to 177 atoms): 2,627 to 9,444 s each on 16 vCPUs (AMD EPYC, Intel Xeon).", "a search for a fragment's poses among spectators with the learned potential PET-MAD (177 atoms): 1,256 s on 16 vCPUs (AMD EPYC).", "rev-vdW-DF2 search for a saddle and its ends in our DFT code, with the learned potential PET-MAD choosing the steps (177 atoms): 1,563 s on 16 vCPUs (AMD EPYC).", "r²SCAN+rVV10 single point on a slab in our DFT code, with a search for lower electronic states, 2 runs (172 to 177 atoms): 166 to 201 s each on 16 vCPUs (AMD EPYC, Intel Xeon).", "optB88-vdW single point on a slab in our DFT code, with a search for lower electronic states, 2 runs (172 to 177 atoms): 65 to 160 s each on 16 vCPUs (AMD EPYC, Intel Xeon).", "RPBE single point on a slab in our DFT code, with a search for lower electronic states, 2 runs (172 to 177 atoms): 52 to 59 s each on 16 vCPUs (AMD EPYC, Intel Xeon).", "rev-vdW-DF2 force constants of an adsorbate by finite differences in our DFT code (177 atoms): 971 s on 16 vCPUs (Intel Xeon)."]}